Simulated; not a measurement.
{"material": "amorphous SiO₂/largely crystalline HfO₂ with an oxide layer of 75% V and 25% Sc", "family": "dipole layers between amorphous silica and largely crystalline hafnia", "design": {"dopant": "V", "codopant": "Sc", "share": 25}, "added_cations_1e14_per_cm2": {"Sc": 1.81, "V": 5.44}, "method": "Learned potentials made this structure. NEP89 quenched the two films, and PET-MAD relaxed them, and then, with every mass set to 25 u, melted the middle of the stack at 5000 K, held it at 3200 K for 4.5 ps, cooled it to 1400 K in 9 ps and then to 100 K, and relaxed it. r²SCAN at 500 eV (PAW, Γ point, dipole correction) then relaxed it for up to 12 steps, towards 0.12 eV/Å. Atoms tagged 0 stayed where the potentials put them, and those tagged 2 moved as one body. The undoped stacks' and crystalline oxides' values were calculated beforehand in the DFT code, with the same PAW files. A threshold shift is the vacuum step of a blank, which is the same stack with a layer of HfO₂, less this stack's.", "check_against_measurements": "This method missed its check: for six elements, differences between mean shifts were 0.32 V off, where 0.25 was allowed and predicting no change gives 0.44. That supports a large change's direction, and not its size. The other quantities are unchecked. Measured with Sc alone, in other stacks: −0.05 V for a whole film of its oxide, with fixed charge taken out (Adachi et al., ECS Transactions 11(4), 157, 2007). No measured shift was compared for V.", "limits": "There is no silicon channel, gate metal or fixed charge, and the layer was put at the interface by hand. The potentials have no explicit long-range electrostatics. PET-MAD's energies favour large dipoles more than r²SCAN's do, so it probably exaggerates differences between layers. The slab's free faces can set its gap. The melt's height is fixed by an assumed volume for each oxide, which the added thickness mostly repeats.", "note": "This is one small glass. Its step scatters from glass to glass by 0.6 to 1.2 V, depending on the layer, so only the mean of many is a prediction. A state's shares are as the DFT code divides it among the atoms, and another division would give other shares.", "zero_of_the_shifts": "The blank only adds HfO₂ to HfO₂, which should shift nothing, yet its vacuum step lies 0.26 ± 0.05 V from that of the stack with no layer, for an unknown cause. So the zero of these shifts is unsure by about that much, and those from the blank were mostly more negative than the measured ones. This layer's mean shift is negative from the blank and positive from the stack with no layer, so the calculation doesn't show which way it moves a threshold.", "threshold_shift_of_all_cells_V": {"mean": -0.127, "standard_error": 0.072, "cells": 121, "mean_from_the_stack_with_no_layer": 0.141}, "r2SCAN": {"vacuum_step_hafnia_less_silica_eV": -1.532, "slab_gap_eV": 2.338, "highest_filled_state_shares": {"Si": 0.0, "O": 0.94, "Hf": 0.04, "V": 0.0, "Sc": 0.01}, "lowest_empty_state_shares": {"Si": 0.0, "O": 0.25, "Hf": 0.04, "V": 0.71, "Sc": 0.0}, "threshold_shift_V": -0.489, "largest_force_left_eV_per_angstrom": 0.094, "dopants": {"Sc": {"effective_coordination_number": 5.58, "oxygen_bond_angstrom": 2.126, "share_of_its_oxygens_on_Si": 0.0, "share_of_its_oxygens_on_Hf": 0.83}, "V": {"effective_coordination_number": 3.9, "oxygen_bond_angstrom": 1.723, "share_of_its_oxygens_on_Si": 0.17, "share_of_its_oxygens_on_Hf": 0.58}}, "Si_O_Si_bridges": 46, "oxygens_on_one_Si": 4, "O_O_bonds": 0}, "structure_from_the_learned_potentials": {"cell_angstrom": [10.5, 10.5, 30.0], "elements": "Si O O Si O O Si O O O O O O O O O O O Si Si O Si O O O O Si Si O O Si O O Si Si O Si O Si Si O O O O Si Si O O O O O O O Si Si O O O Si Si Si O O Si O O O Si O O O Si O Hf Hf O Hf O O O Hf O O Hf O O O O O O Hf Hf Hf O O O O Hf O Hf Hf O O Hf Hf O O Hf O Hf Hf O Hf O Hf O Hf O O O O O Hf O O Hf O O O Hf O O O O O O O O O O O Hf O Hf O O O O O V O O O V O O O V V Sc O O V O O Sc O O V O", "tags": "11011001011100100110111101100100010001010000011110010010001101101000101011122212211221222112121122221112122112222112111122112212112121122122111211111111111111111111111111", "positions_angstrom": [[4.403, 9.833, 11.676], [3.481, 6.826, 9.846], [6.627, 9.704, 5.578], [10.061, 0.678, 11.417], [7.409, 6.339, 12.286], [6.718, 4.893, 7.772], [4.509, 2.993, 8.485], [5.9, 2.882, 9.295], [7.6, 8.615, 7.87], [1.886, 2.517, 13.387], [4.982, 5.829, 11.633], [7.267, 9.683, 10.146], [5.556, 5.339, 5.435], [1.045, 4.351, 6.095], [4.283, 9.881, 10.057], [8.348, 3.036, 8.435], [1.243, 9.675, 5.709], [7.263, 4.742, 10.37], [0.856, 6.185, 11.282], [0.204, 8.68, 6.485], [3.973, 8.305, 12.023], [7.463, 9.965, 11.725], [3.379, 0.488, 12.21], [0.949, 7.448, 10.247], [4.457, 6.346, 7.554], [8.465, 0.745, 11.811], [3.684, 6.814, 11.449], [7.862, 9.688, 6.655], [9.864, 2.401, 6.398], [0.736, 4.702, 10.578], [4.021, 10.445, 8.594], [7.293, 3.114, 5.987], [2.915, 6.08, 5.461], [1.068, 3.157, 10.124], [3.371, 5.82, 8.617], [4.822, 3.277, 6.905], [7.117, 3.914, 9.016], [10.374, 9.951, 10.399], [1.555, 5.878, 6.351], [6.489, 6.002, 11.042], [3.652, 4.265, 9.034], [3.831, 10.454, 5.474], [1.917, 5.953, 7.932], [3.85, 1.557, 8.684], [6.113, 4.17, 6.433], [3.078, 2.097, 12.319], [6.462, 7.191, 9.923], [10.064, 6.517, 12.211], [5.922, 10.14, 12.241], [1.891, 1.73, 6.327], [5.171, 9.845, 7.613], [2.106, 4.069, 20.47], [8.015, 0.734, 7.143], [0.844, 2.901, 6.832], [8.678, 7.19, 12.745], [9.223, 9.119, 5.977], [2.683, 10.059, 7.759], [0.941, 3.118, 8.445], [10.438, 8.534, 9.618], [7.534, 8.282, 9.41], [2.395, 0.167, 6.272], [2.298, 6.215, 12.073], [8.331, 8.75, 12.396], [8.362, 2.306, 6.964], [2.481, 2.683, 10.897], [4.749, 7.971, 5.555], [0.517, 7.113, 6.094], [4.431, 6.442, 5.94], [9.02, 7.744, 9.766], [0.293, 8.938, 8.092], [10.488, 2.088, 10.73], [5.069, 9.499, 6.014], [10.17, 7.404, 20.827], [6.492, 2.047, 20.42], [1.078, 5.293, 17.131], [3.612, 9.155, 22.746], [4.729, 7.407, 23.035], [6.094, 0.404, 24.507], [2.251, 7.43, 20.849], [3.61, 5.66, 22.746], [4.727, 0.406, 23.032], [3.747, 10.354, 17.016], [7.606, 0.543, 20.909], [7.393, 9.149, 24.136], [3.612, 2.158, 22.744], [4.573, 5.564, 19.074], [8.862, 5.653, 22.747], [6.138, 2.15, 22.549], [8.537, 0.4, 24.557], [10.43, 9.68, 18.062], [0.894, 5.744, 20.403], [2.144, 9.154, 24.139], [0.816, 9.022, 20.413], [3.288, 3.908, 24.559], [9.829, 5.407, 16.006], [0.465, 2.558, 15.837], [8.537, 3.898, 24.556], [4.727, 3.908, 23.032], [8.542, 7.402, 24.563], [7.389, 2.149, 24.133], [4.111, 0.405, 18.924], [4.861, 9.034, 19.24], [8.336, 0.832, 17.139], [2.141, 2.156, 24.135], [6.084, 5.47, 20.468], [0.845, 3.906, 24.508], [8.864, 9.149, 22.746], [3.638, 7.426, 19.368], [5.856, 3.457, 15.743], [9.981, 7.401, 23.038], [9.977, 3.901, 23.033], [0.892, 9.144, 22.555], [7.392, 5.65, 24.136], [0.176, 0.374, 20.88], [6.439, 9.441, 20.49], [3.293, 7.408, 24.565], [0.905, 2.25, 20.363], [7.827, 3.057, 18.517], [10.068, 3.921, 20.858], [4.956, 0.569, 20.884], [6.14, 9.148, 22.551], [6.1, 7.402, 24.509], [3.571, 3.716, 19.122], [2.357, 9.348, 19.111], [6.095, 3.904, 24.507], [2.141, 5.656, 24.138], [2.7, 1.732, 19.569], [0.888, 2.15, 22.551], [5.062, 2.375, 18.606], [10.303, 0.982, 17.042], [6.14, 5.651, 22.55], [7.819, 8.566, 19.444], [0.89, 5.65, 22.553], [7.693, 5.671, 19.205], [1.262, 10.421, 15.786], [3.288, 0.407, 24.557], [8.861, 2.149, 22.743], [0.047, 2.104, 18.615], [0.85, 7.401, 24.514], [0.846, 0.406, 24.508], [7.527, 3.853, 20.838], [7.987, 9.359, 17.697], [5.229, 7.299, 20.906], [9.978, 0.4, 23.033], [3.613, 7.758, 17.235], [2.436, 3.899, 17.56], [8.607, 7.025, 14.338], [0.394, 0.318, 12.775], [0.982, 7.232, 16.399], [1.879, 3.066, 15.056], [4.45, 2.666, 13.062], [4.282, 8.809, 14.84], [4.976, 3.787, 20.886], [4.978, 2.393, 14.814], [3.394, 2.308, 15.566], [5.742, 1.019, 15.357], [9.319, 0.011, 15.033], [4.65, 8.932, 16.374], [0.218, 10.024, 14.366], [1.778, 8.952, 17.137], [1.882, 6.342, 18.695], [1.864, 4.714, 15.137], [8.63, 4.267, 19.414], [10.195, 5.023, 18.719], [8.887, 7.768, 16.844], [6.614, 1.879, 17.17], [0.202, 8.358, 14.321], [6.36, 0.389, 18.643], [9.774, 7.047, 15.637], [6.37, 8.862, 16.665]]}, "structure_after_r2SCAN": {"cell_angstrom": [10.5, 10.5, 30.0], "elements": "Si O O Si O O Si O O O O O O O O O O O Si Si O Si O O O O Si Si O O Si O O Si Si O Si O Si Si O O O O Si Si O O O O O O O Si Si O O O Si Si Si O O Si O O O Si O O O Si O Hf Hf O Hf O O O Hf O O Hf O O O O O O Hf Hf Hf O O O O Hf O Hf Hf O O Hf Hf O O Hf O Hf Hf O Hf O Hf O Hf O O O O O Hf O O Hf O O O Hf O O O O O O O O O O O Hf O Hf O O O O O V O O O V O O O V V Sc O O V O O Sc O O V O", "tags": "11011001011100100110111101100100010001010000011110010010001101101000101011122212211221222112121122221112122112222112111122112212112121122122111211111111111111111111111111", "positions_angstrom": [[4.382, 9.883, 11.682], [3.477, 6.826, 9.85], [6.627, 9.704, 5.578], [10.038, 0.753, 11.38], [7.443, 6.358, 12.272], [6.718, 4.893, 7.772], [4.509, 2.993, 8.485], [5.899, 2.886, 9.296], [7.6, 8.615, 7.87], [1.906, 2.635, 13.414], [4.996, 5.882, 11.644], [7.245, 9.732, 10.117], [5.556, 5.339, 5.435], [1.045, 4.351, 6.095], [4.27, 9.903, 10.064], [8.348, 3.036, 8.435], [1.243, 9.675, 5.709], [7.251, 4.757, 10.364], [0.865, 6.242, 11.292], [0.204, 8.68, 6.485], [3.954, 8.352, 12.025], [7.442, 10.022, 11.692], [3.367, 0.548, 12.222], [0.958, 7.518, 10.275], [4.457, 6.346, 7.554], [8.445, 0.802, 11.78], [3.689, 6.854, 11.452], [7.862, 9.688, 6.655], [9.864, 2.401, 6.398], [0.741, 4.765, 10.565], [4.021, 10.445, 8.594], [7.293, 3.114, 5.987], [2.915, 6.08, 5.461], [1.058, 3.21, 10.117], [3.371, 5.82, 8.617], [4.822, 3.277, 6.905], [7.117, 3.914, 9.016], [10.368, 10.023, 10.37], [1.555, 5.878, 6.351], [6.5, 6.03, 11.041], [3.652, 4.265, 9.034], [3.831, 10.454, 5.474], [1.917, 5.953, 7.932], [3.85, 1.557, 8.684], [6.113, 4.17, 6.433], [3.067, 2.163, 12.329], [6.474, 7.22, 9.929], [10.082, 6.58, 12.238], [5.908, 10.195, 12.227], [1.891, 1.73, 6.327], [5.171, 9.845, 7.613], [2.072, 4.307, 20.442], [8.015, 0.734, 7.143], [0.844, 2.901, 6.832], [8.676, 7.258, 12.727], [9.223, 9.119, 5.977], [2.683, 10.059, 7.759], [0.941, 3.118, 8.445], [10.439, 8.585, 9.626], [7.535, 8.318, 9.415], [2.395, 0.167, 6.272], [2.304, 6.258, 12.082], [8.311, 8.802, 12.343], [8.362, 2.306, 6.964], [2.457, 2.724, 10.905], [4.749, 7.971, 5.555], [0.517, 7.113, 6.094], [4.431, 6.442, 5.94], [9.022, 7.8, 9.793], [0.293, 8.938, 8.092], [10.447, 2.169, 10.71], [5.069, 9.499, 6.014], [10.14, 7.636, 20.812], [6.468, 2.283, 20.4], [1.053, 5.509, 17.115], [3.587, 9.387, 22.728], [4.705, 7.639, 23.017], [6.07, 0.636, 24.489], [2.229, 7.659, 20.836], [3.586, 5.892, 22.728], [4.702, 0.638, 23.014], [3.724, 10.556, 16.993], [7.571, 0.782, 20.89], [7.368, 9.381, 24.118], [3.587, 2.39, 22.726], [4.552, 5.795, 19.062], [8.838, 5.885, 22.729], [6.114, 2.382, 22.531], [8.512, 0.632, 24.539], [10.398, 9.89, 18.05], [0.866, 5.976, 20.381], [2.12, 9.386, 24.121], [0.784, 9.249, 20.387], [3.263, 4.14, 24.541], [9.805, 5.6, 16.003], [0.494, 2.764, 15.867], [8.512, 4.13, 24.538], [4.702, 4.14, 23.014], [8.517, 7.634, 24.545], [7.365, 2.381, 24.115], [4.08, 0.628, 18.896], [4.839, 9.261, 19.208], [8.317, 1.049, 17.108], [2.117, 2.388, 24.116], [6.059, 5.711, 20.446], [0.821, 4.138, 24.49], [8.839, 9.381, 22.728], [3.613, 7.659, 19.352], [5.898, 3.627, 15.644], [9.956, 7.633, 23.02], [9.952, 4.133, 23.015], [0.868, 9.377, 22.537], [7.367, 5.882, 24.118], [0.153, 0.6, 20.864], [6.41, 9.672, 20.472], [3.269, 7.64, 24.547], [0.879, 2.474, 20.344], [7.802, 3.277, 18.513], [10.035, 4.15, 20.838], [4.928, 0.798, 20.851], [6.116, 9.38, 22.533], [6.075, 7.634, 24.491], [3.55, 3.939, 19.114], [2.335, 9.587, 19.096], [6.071, 4.136, 24.489], [2.117, 5.888, 24.12], [2.672, 1.969, 19.547], [0.864, 2.382, 22.533], [5.04, 2.599, 18.572], [10.278, 1.185, 17.037], [6.115, 5.883, 22.532], [7.785, 8.793, 19.434], [0.865, 5.882, 22.535], [7.669, 5.898, 19.197], [1.234, 10.609, 15.769], [3.263, 0.639, 24.539], [8.837, 2.381, 22.725], [0.011, 2.316, 18.604], [0.826, 7.633, 24.496], [0.821, 0.638, 24.49], [7.518, 4.084, 20.843], [7.953, 9.579, 17.681], [5.196, 7.529, 20.888], [9.953, 0.632, 23.015], [3.582, 7.981, 17.209], [2.438, 4.143, 17.536], [8.571, 7.167, 14.328], [0.4, 0.438, 12.731], [0.945, 7.439, 16.375], [1.895, 3.268, 15.06], [4.453, 2.746, 13.03], [4.265, 9.011, 14.816], [4.96, 4.018, 20.86], [4.994, 2.532, 14.785], [3.424, 2.535, 15.574], [5.722, 1.165, 15.411], [9.301, 0.254, 14.98], [4.638, 9.143, 16.352], [0.195, 10.211, 14.344], [1.764, 9.15, 17.112], [1.844, 6.595, 18.672], [1.855, 4.917, 15.108], [8.604, 4.49, 19.414], [10.178, 5.229, 18.706], [8.858, 7.991, 16.827], [6.601, 2.108, 17.158], [0.135, 8.543, 14.321], [6.347, 0.608, 18.62], [9.734, 7.242, 15.627], [6.352, 9.054, 16.649]]}, "run_times": ["melt and quench of 2 cells with the learned potential PET-MAD, 64 runs (170 atoms): 3,135 to 6,532 s each on 4 vCPUs (AMD EPYC).", "r²SCAN relaxation, 127 runs (170 atoms): 95 to 1,466 s each on 16 vCPUs (AMD EPYC, Intel Xeon).", "HSE06 single point, 4 runs (170 atoms): 606 to 835 s each on 16 vCPUs (AMD EPYC)."]}